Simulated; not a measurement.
{"formula": "AsSe2", "space_group": "C2", "property": "point defect", "of": {"defect": "F on Se's site", "site": ["Se", "4c", 0.168, 0.7924, 0.8515]}, "method": {"name": "r²SCAN+rVV10 supercell at one k-point, searched from several starting structures in PBEsol, corrected for its size, and set against HSE06's band edges", "program": "VASP 6.6.1, with our DFT code for the band edges and the permittivity, and pydefect 0.10.1 for the correction", "known_error": "Twenty donors' levels were 0.15 eV from measured ones on average, but the seven deeper than 0.1 eV were 0.4 off and the worst 1.4; formation energies were 0.5 eV off for Schottky and Frenkel pairs, nearly all in halides, and a like calculation of neutral oxygen vacancies was 0.8 eV off."}, "notes": ["Charges from +1 to −1 were calculated, in a supercell of 48 atoms whose images lie 9.9 Å apart. There, at one mean-value k-point, away from Γ, VASP relaxed twelve defect structures with PBEsol, and then, with r²SCAN+rVV10, the best at each charge that the defect held. A relaxation stops, often at its first step in the second functional, once it is predicted to gain under 4 meV more in the first or 8 meV in the second, and that gain is counted. One that runs out of steps may have up to 50 meV left. The size correction (after Kumagai and Oba) uses a static permittivity of 7.4 to 18.3 by axis. Of three sites it is on the one that is lowest at a charge of +1, by 0.20 and 0.26 eV in PBEsol. Its other charges were started only there, and on another site its levels may differ. Of the four sites that Se has, only three were calculated.", "F₂ is taken as no richer than at 1000 K and 1 bar, and all else is at 0 K.", "Only the nearest neighbours are listed, so longer bonds may be left out.", "The remaining notes are on the crystal's structure and ground state.", "The gap in r²SCAN+rVV10 is typically 20 to 30% too narrow, by our tests."], "values": {"host_band_gap_eV": 1.77, "stable_charges": [1, -1], "further_charges_may_be_stable": true, "transition_levels": [{"charges": "+1/-1", "above_valence_band_eV": 1.0, "below_conduction_band_eV": 0.76}], "formation_energy_with_fermi_level_at_valence_band_top_eV": {"+1": 0.22, "0": 1.22, "-1": 2.23}, "formation_energy_with_fermi_level_in_mid_gap_eV": 1.1, "growth_for_these_energies": {"favours_the_defect": "most", "chemical_potentials_from_elements_at_0_K_eV": {"F": -2.95, "Se": 0.0}, "in_equilibrium_with": ["the phases into which the crystal would decompose, in its place", "solid As₂Se₃ from the Materials Project", "solid AsF₃ from the Materials Project"]}, "capture_of_a_carrier": {"charge_before": -1, "captures": "hole", "zero_phonon_line_eV": 1.0, "relaxation_energy_eV": 0.43, "mean_phonon_energy_meV": 14, "huang_rhys_factor": 31.1, "classical_barrier_to_nonradiative_capture_eV": 0.19, "emission_peak_if_radiative_eV": 0.57, "emission_width_at_300_K_eV": 0.35}}, "structure": {"cell": {"a": 15.449, "b": 4.167, "c": 11.925, "beta": 124.1}, "sites": [["As", "4c", 0.1322, 0, 0.4403], ["As", "4c", 0.1841, 0.9133, 0.059], ["Se", "4c", 0.0333, 0.2789, 0.932], ["Se", "4c", 0.0916, 0.3678, 0.5662], ["Se", "4c", 0.168, 0.7924, 0.8515], ["Se", "4c", 0.2039, 0.3793, 0.3512]], "relaxed_in": "r²SCAN+rVV10", "starting_structure": "a calculated one from the Alexandria database"}, "ground_state": {"method": "r²SCAN+rVV10", "program": "our DFT code", "energy_above_hull_meV_per_atom": 15, "magnetic_order": "none"}, "notes_on_the_results": {"notes": ["Aligned by the mean electrostatic potential, HSE06's valence-band top lies 0.21 eV below r²SCAN+rVV10's, and its conduction-band bottom 0.29 eV above r²SCAN+rVV10's, whose gap is 1.27 eV with the supercell's settings. Unless it is said below, a deep level stays put while those edges move, so its depth changes by that edge's shift.", "The level (+1/−1) takes more than one electron at once, but there the charge 0 lies 0.00 eV higher, so near that a negative U isn't shown.", "At a charge of +1, it has 1 As at 1.78 Å, where Se had 2 As at 2.40 to 2.47 Å (of which 1 As is now 3.42 Å away), and lies 0.7 Å off the site, and one As atom has moved 0.7 Å away from the defect's site. At a charge of −1, it has 1 As at 1.80 Å, where Se had 2 As at 2.40 to 2.47 Å (of which 1 As is now 2.98 Å away), and lies 1.3 Å off the site.", "These energies put the crystal 15 meV per atom above its competing phases of other formulas, which is within the functional's error, so it is taken as level with them, which narrows the chemical potentials' range or fixes them.", "At a charge of −1 the defect can capture a hole from the valence-band top, which frees 1.00 eV. The atoms then move, by 7.1 amu^½ Å in mass-weighted distance, and give 0.43 eV to phonons, so the emission peaks at 0.57 eV. Of that relaxation, 0.04 eV is the correction for the cell's size, mostly for the ions' polarisation beyond it. The motion and its forces are only those within the cell. By the forces that set off that motion, the phonons' mean energy is 14 meV, and so the Huang–Rhys factor is 31. That makes the band 0.18 eV wide at half its height in the cold, and 0.35 eV at 300 K. The two states' parabolas cross 0.19 eV up, which is the classical barrier to capture without light. Any error in HSE06's gap passes into these energies. This capture is at the level (0/−1), 1.00 eV above the valence-band top and 0.77 eV below the conduction-band bottom. That isn't among the levels above, since the state at a charge of 0 misses being stable by 0.00 eV where it comes nearest. In that state, with one unpaired electron and 60% of the atoms' spin on one As, it has 1 As at 1.80 Å, where Se had 2 As at 2.40 to 2.47 Å (of which 1 As is now 3.13 Å away), and lies 1.0 Å off the site. Stiff modes rule the phonons' mean energy, so the Huang–Rhys factor is a lower bound. In our tests in GaN, this method's emission peaks were 0.15 to 0.9 eV too low."]}, "run_times": {"this_property": ["Our DFT code, r²SCAN single point, 2 runs (12 atoms): 17 s (36 k-points) and 41 s (120 k-points) on 4 vCPUs (AMD EPYC).", "Our DFT code, r²SCAN single point with band energies (12 atoms, 36 k-points, bands at 84 k-points): 17 s on 16 vCPUs (AMD EPYC).", "Our DFT code, r²SCAN single point with band energies, 4 runs (12 atoms): from 14 s (36 k-points, bands at 15 k-points) to 25 s (81 k-points, bands at 4 k-points) on 4 vCPUs (AMD EPYC), summing to 78 s.", "Our DFT code, HSE06 single point with band energies (12 atoms, 54 k-points, bands at 6 k-points): 4.5 min on 16 vCPUs (AMD EPYC).", "Our DFT code, r²SCAN DFPT Γ-point phonons, permittivity and Born charges with their ground state (12 atoms, 80 k-points, further k-points of its own for the field's response): 1.8 min on 16 vCPUs (AMD EPYC).", "pydefect, finite-size charge corrections, 12 runs: 2 to 3 s each on 4 vCPUs (AMD EPYC), summing to 31 s.", "Its runs, timed or not, include those on the perfect crystal, and any on an element, but not those behind its hull of competing phases."]}}